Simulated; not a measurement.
{"formula": "Rb3TlPu2Te6", "space_group": "C2/m", "property": "relaxed structure and formation energy", "method": {"name": "r²SCAN+rVV10", "program": "dft", "known_error": "On compounds of Pa to Cm in our tests, with or without rVV10, it missed over 50 measured formation enthalpies by 0.07 to 0.08 eV per atom and 147 volumes by 2.2% on average."}, "notes": ["A learned potential took the relaxation's first steps, and DFT finished it. No distortion of lower symmetry was looked for, except any that an order of spins or orbitals brings, so the crystal may be unstable against one.", "The values with spin–orbit coupling rest on a further run, with no atom moved and the spins started along c. All the others leave it out. With Pa to Cm we haven't tested the coupling's effect on the formation energy against measurement, and it can differ much between functionals and between programs.", "The hull is built from a list of measured and predicted phases of these elements, in the same method. Most of those were relaxed by a learned potential and then loosely by DFT, which in a few left the potential's cell as it was.", "In our tests the cohesive energies of Th to Cm missed by up to 1 eV per atom.", "Without spin–orbit coupling, which lowers free atoms of Tl, Pb, Bi and Po, the cohesive energy is too high.", "The density takes Pu's mass number as 244.", "A label such as Rb1 counts that element's sites, in the structure's order.", "The formation energy is relative to bcc Rb, hcp Tl, distorted δ-Pu (not its usual form, antiferromagnetic in r²SCAN+rVV10, unlike the real metal) and trigonal Te.", "Our list of phases has no other structure of this formula, so none was compared.", "A partly filled 5f shell has several states in r²SCAN, and a calculation can end in one that is up to 0.1 eV per atom above the lowest, with another gap and another ranking of the magnetic orders. In our tests, r²SCAN's volumes for metals with moments on plutonium ran from 6% too small to 10% too large.", "The moments on plutonium are the spins alone, without the orbital moment, which opposes the spin and is usually as large or larger. The real moments on plutonium, and their order, may be quite different, and in many such metals they vanish. With five 5f electrons plutonium's real moment is about 1 μB at most, and with six it is zero, so a larger spin here doesn't mean a larger real moment.", "Plutonium has no stable isotope, so this crystal is radioactive.", "Its gap is called direct or indirect in the zone of the magnetic cell, which is twice as large as the crystal's primitive cell and folds its bands.", "r²SCAN+rVV10 can choose the wrong magnetic order, or give one to a crystal that really has none."], "caution": "Some of these results are doubtful; see the notes after them.", "structure": {"cell": {"a": 8.031, "b": 13.99, "c": 8.722, "beta": 108.03}, "sites": [["Rb", "2a", 0, 0, 0], ["Rb", "4g", 0, 0.3453, 0], ["Tl", "2d", 0, 0.5, 0.5], ["Pu", "4h", 0, 0.1687, 0.5], ["Te", "4i", 0.2069, 0, 0.6974], ["Te", "8j", 0.2487, 0.3207, 0.7054]], "relaxed_in": "r²SCAN+rVV10", "before_relaxation": {"source": "a calculated one from the Alexandria database", "space_group": "C2/m", "cell": {"a": 8.162, "b": 14.113, "c": 8.799, "beta": 108}, "sites": [["Rb", "2a", 0, 0, 0], ["Rb", "4g", 0, 0.3443, 0], ["Tl", "2d", 0, 0.5, 0.5], ["Pu", "4h", 0, 0.1678, 0.5], ["Te", "4i", 0.2037, 0, 0.6958], ["Te", "8j", 0.2491, 0.3184, 0.7003]]}}, "values": {"formation_energy_eV_per_atom": -1.136, "energy_above_hull_meV_per_atom": 58, "cohesive_energy_eV_per_atom": 3.41, "band_gap_eV": 0.07, "gap_is_direct": true, "least_direct_gap_eV": 0.07, "density_g_per_cm3": 6.11, "volume_Å3_per_atom": 38.82, "magnetic_order": "antiferromagnetic", "kind_of_order_is_decided_in_this_method": true, "net_moment_μB_per_formula_unit": 0.0, "formation_energy_with_spin_orbit_eV_per_atom": -1.134, "band_gap_with_spin_orbit_eV": 0.09, "dimensions_of_bonding": 3, "is_polar": false, "nearest_neighbours_Å": {"Pu–Te": 3.08, "Tl–Te": 3.32, "Rb–Te": 3.53}, "neighbours": {"Rb1": "6 Te (2 at 3.53 and 4 at 3.71 Å) [RbTe₆ octahedron, angles 76 to 104°]", "Rb2": "6 Te (2 at 3.59, 2 at 3.65 and 2 at 3.73 Å) [RbTe₆ octahedron, angles 75 to 107°]", "Tl": "6 Te (2 at 3.32 and 4 at 3.36 Å) [TlTe₆ octahedron, angles 83 to 97°]", "Pu": "6 Te (2 at 3.08 and 4 at 3.09 Å) [PuTe₆ octahedron, angles 80 to 94°]", "Te1": "2 Pu at 3.09 Å, 1 Tl at 3.32 Å and 3 Rb (1 at 3.53 and 2 at 3.65 Å)", "Te2": "2 Pu at 3.08 and 3.09 Å, 1 Tl at 3.36 Å and 3 Rb (1 at 3.59, 1 at 3.71 and 1 at 3.73 Å)"}, "lowest_mixture_of_other_formulas": [{"formula": "RbPuTe2", "space_group": "R-3m", "share_of_atoms": 0.667, "formation_energy_eV_per_atom": -1.453, "structure_is_by_analogy": true}, {"formula": "Rb2Te3", "space_group": "Pnma", "share_of_atoms": 0.167, "formation_energy_eV_per_atom": -0.872, "structure_is_from": "the Materials Project"}, {"formula": "Tl5Te3", "space_group": "I4/mcm", "share_of_atoms": 0.133, "formation_energy_eV_per_atom": -0.338, "structure_is_from": "the Materials Project"}, {"formula": "Rb2Te2", "space_group": "Pbam", "share_of_atoms": 0.033, "formation_energy_eV_per_atom": -1.033, "structure_is_from": "the Materials Project"}], "energy_above_that_mixture_meV_per_atom": 58}, "notes_on_the_results": {"notes": ["Through its 6 Te, Tl shares edges with 6 Pu. Through its 6 Te, Pu shares edges with 3 Tl and 3 Pu. That count leaves out Rb.", "In its magnetic order, a distortion strains the crystal by up to 0.9% and shifts atoms by up to 0.01 Å, which is averaged out in the structure that is given.", "Spin–orbit coupling changes the gap by at most a third, and on average narrows the direct gaps by under a third of the least one, so the bands are taken not to be inverted by it. Its band edges weren't searched for again with spin–orbit coupling, so its gap with that may be too wide.", "In r²SCAN+rVV10, a gap as narrow as this crystal's is often half the real one, or less."]}, "run_times": {"relaxation_and_ground_state": ["The learned potential PET-OMat, first guess at the structure, which DFT may not use (12 atoms): 9 s on 4 vCPUs (AMD EPYC).", "r²SCAN+rVV10 single point (12 atoms, 3×3×3 k-mesh, spin-polarised): 12 min on 4 vCPUs (Intel Xeon).", "r²SCAN+rVV10 single point, 14 runs (spin-polarised, light settings): from 63 s (24 atoms, 40 k-points) to 7.2 min (48 atoms, 24 k-points) on 16 vCPUs, summing to 48 min.", "r²SCAN+rVV10 single point (24 atoms, 48 k-points, spin-polarised, light settings): 15 min on 32 vCPUs (Intel Xeon).", "r²SCAN+rVV10 relaxation, with its SCF unconverged (12 atoms, 36 k-points, spin-polarised, 4 steps): 6.8 min on 16 vCPUs (Intel Xeon).", "r²SCAN+rVV10 relaxation, 7 runs (spin-polarised): from 6.6 min (24 atoms, 96 k-points, 2 steps) to 34 min (24 atoms, 24 k-points, 8 steps) on 16 vCPUs (Intel Xeon), summing to 2.2 h.", "r²SCAN+rVV10 single point with band energies, 3 runs (24 atoms, spin-polarised): from 5.8 min (32 k-points, bands at 17 k-points) to 21 min (96 k-points, bands at 156 k-points) on 16 vCPUs (Intel Xeon), summing to 43 min.", "r²SCAN+rVV10+SOC single point with band energies (24 atoms, 32 k-points, bands at 17 k-points): 48 min on 16 vCPUs (Intel Xeon).", "Together these used 83 vCPU-hours."]}}